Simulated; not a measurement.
{"formula": "C15H13N5O", "space_group": "P-1", "property": "orbital make-up of the electronic states", "method": {"name": "r²SCAN+rVV10, with Löwdin's projections of the states", "program": "our DFT code", "known_error": "In our tests on 61 crystals, our DFT code and VASP agreed within 0.05 eV on a centre and 1 point on a share nine times in ten, but another choice of orbitals often changes a share by 10 to 60% of itself, and typically moves a centre by 0.1 eV, or by 0.3 for an early metal's d and 0.7 for a metal's p."}, "notes": ["Our DFT code projects the states on free atoms' orbitals, made orthogonal by Löwdin's method, and our own script averages over energy, so counts and shares are approximate.", "A shell's centre is the mean energy of the middle 80% of its filled states, over all its element's atoms, and its marks are the means around their 10% and 90% points. Its count includes its share of the bonds, so a formally empty shell has one too.", "Energies are from the valence-band top, and states are counted down to −12 eV. A shell may have gaps between its marks, so its centre is a mean and needn't be a level. Weight in a distant band can pull a mark far out, and the centre too.", "The shares of the highest filled and the lowest empty state are means over any states that are degenerate with them. Those within 0.3 eV can differ, since a flatter band nearby can outweigh that state.", "The rest of the states lies in shells that aren't named, such as most elements' outer s, or in no orbital, as between the atoms.", "The remaining notes are on the crystal's structure and ground state.", "In a crystal of molecules, the gap in r²SCAN+rVV10 was typically 35 to 45% narrower than by G₀W₀ in our tests."], "caution": "Some of these results are doubtful; see the notes after them.", "structure": {"cell": {"a": 7.581, "b": 8.043, "c": 12.6, "alpha": 109.11, "beta": 92.03, "gamma": 115}, "sites": [["C", "2i", 0.0285, 0.0505, 0.1333], ["C", "2i", 0.0972, 0.5939, 0.7412], ["C", "2i", 0.0883, 0.5037, 0.2194], ["C", "2i", 0.19, 0.0683, 0.1632], ["C", "2i", 0.1882, 0.0802, 0.6622], ["C", "2i", 0.2413, 0.3799, 0.4806], ["C", "2i", 0.2432, 0.5158, 0.4589], ["C", "2i", 0.266, 0.4685, 0.9624], ["C", "2i", 0.2583, 0.6832, 0.4325], ["C", "2i", 0.2789, 0.6612, 0.3072], ["C", "2i", 0.3116, 0.8602, 0.3007], ["C", "2i", 0.3573, 0.7478, 0.1039], ["C", "2i", 0.3516, 0.2187, 0.6867], ["C", "2i", 0.3812, 0.0771, 0.1935], ["C", "2i", 0.4547, 0.6107, 0.2813], ["H", "2i", 0.0738, 0.6567, 0.6805], ["H", "2i", 0.0429, 0.9598, 0.6432], ["H", "2i", 0.1149, 0.968, 0.8959], ["H", "2i", 0.1472, 0.4847, 0.6973], ["H", "2i", 0.1331, 0.7131, 0.4523], ["H", "2i", 0.2124, 0.7076, 0.8154], ["H", "2i", 0.1874, 0.3122, 0.9105], ["H", "2i", 0.242, 0.2598, 0.4993], ["H", "2i", 0.3915, 0.8155, 0.4884], ["H", "2i", 0.4327, 0.5167, 0.192], ["H", "2i", 0.4652, 0.1958, 0.2763], ["H", "2i", 0.4535, 0.5201, 0.3302], ["H", "2i", 0.4667, 0.0996, 0.1272], ["O", "2i", 0.2961, 0.9871, 0.3792], ["N", "2i", 0.0699, 0.4501, 0.1097], ["N", "2i", 0.2289, 0.5494, 0.0672], ["N", "2i", 0.3538, 0.8881, 0.201], ["N", "2i", 0.4087, 0.6054, 0.9388], ["N", "2i", 0.4675, 0.7842, 0.0284]], "relaxed_in": "r²SCAN+rVV10", "starting_structure": "a measured one from the Crystallography Open Database"}, "values": {"filled_shells": {"C 2p": {"electrons_per_atom": 2.7, "centre_eV": -4.26, "lower_mark_eV": -8.6, "upper_mark_eV": -0.7}, "H 1s": {"electrons_per_atom": 0.6, "centre_eV": -5.69, "lower_mark_eV": -8.9, "upper_mark_eV": -2.5}, "O 2p": {"electrons_per_atom": 4.6, "centre_eV": -3.19, "lower_mark_eV": -6.5, "upper_mark_eV": -0.5}, "N 2p": {"electrons_per_atom": 3.3, "centre_eV": -4.4, "lower_mark_eV": -10.4, "upper_mark_eV": -0.4}}, "shares_within_0.3_eV_of_the_valence_band_top_percent": {"N 2p": 49, "C 2p": 37, "O 2p": 10, "H 1s": 1, "the rest": 4}, "shares_within_0.3_eV_of_the_conduction_band_bottom_percent": {"C 2p": 54, "N 2p": 32, "H 1s": 5, "O 2p": 3, "the rest": 7}, "shares_of_the_highest_filled_state_percent": {"N 2p": 47, "C 2p": 40, "O 2p": 10, "H 1s": 1, "the rest": 2}, "shares_of_the_lowest_empty_state_percent": {"C 2p": 56, "N 2p": 30, "H 1s": 5, "O 2p": 2, "the rest": 6}}, "ground_state": {"method": "r²SCAN+rVV10", "program": "our DFT code", "energy_above_hull_meV_per_atom": 449, "magnetic_order": "none"}, "notes_on_the_results": {"notes": ["What a shell has below the lowest energy that is counted, as in the 2s bands of N, O and F, is left out, so its count can be short. That limit may run through a band here, so the marks and centres of N 2p may depend on it.", "The remaining notes are on the crystal's structure and ground state.", "Its volume ends 7% smaller than in the measured structure from which it began. The calculation leaves out thermal and zero-point expansion."]}, "run_times": {"this_property": ["Our DFT code, r²SCAN+rVV10 single point with density of states (68 atoms, 48 k-points, 360-point k-mesh for the density of states): 1.8 min on 16 vCPUs (AMD EPYC)."]}}